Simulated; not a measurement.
{"series": "Responses to fields and strains: AlN with n Zn on cation sites and n Si on cation sites, in a cell of 48 formula units, as a film at 0% strain", "what_changes": "the number n", "about": "These values are gathered from the members' own records, and the series may have further members that aren't given here. A pair of members is compared in the methods that have both. The methods disagree on it if two put it in opposite orders, each by more than any stated margin, and it's otherwise too close to tell if one is within that margin. Signs are counted likewise. A percentage is null where the mean size is within the margin. Agreement between methods doesn't show that they're right.", "quantities": [{"quantity": "the wurtzite phase's static permittivity along c", "methods_and_checks": ["DFT, for one domain at 0 K, from structures that the learned potential PET-MAD proposed. Each functional has its own relaxations. Against measurements, the static permittivity of stress-free cells in r²SCAN+rVV10 had errors of −35 to +15% (9 values) in AlN and its alloys."], "members": [{"member": "n = 0 (Al48N48)", "r²SCAN+rVV10": 9.15, "r²SCAN": 9.17, "PBEsol": 9.8, "LDA": 9.53}, {"member": "n = 4 (Al40Zn4Si4N48)", "r²SCAN+rVV10": 9.54, "r²SCAN": 9.57, "PBEsol": 10.23, "LDA": 9.94}, {"member": "n = 8 (Al32Zn8Si8N48)", "r²SCAN+rVV10": 9.68, "r²SCAN": 9.73, "PBEsol": 10.36, "LDA": 10.05}], "agreement": {"margin": 0.05, "all methods": {"on_each_member's_sign": {"agree": 3, "disagree": 0}, "on_each_pair's_order": {"agree": 3, "disagree": 0}}, "r²SCAN against r²SCAN+rVV10": {"on_each_member's_sign": {"agree": 3, "disagree": 0}, "on_each_pair's_order": {"agree": 3, "disagree": 0}, "mean_difference": 0.0333, "mean_absolute_difference_as_percent_of_the_mean_size": 0.4, "mean_absolute_difference_in_changes_between_members_as_percent_of_their_mean_size": 5.7}, "PBEsol against r²SCAN+rVV10": {"on_each_member's_sign": {"agree": 3, "disagree": 0}, "on_each_pair's_order": {"agree": 3, "disagree": 0}, "mean_difference": 0.673, "mean_absolute_difference_as_percent_of_the_mean_size": 7.1, "mean_absolute_difference_in_changes_between_members_as_percent_of_their_mean_size": 7.5}, "LDA against r²SCAN+rVV10": {"on_each_member's_sign": {"agree": 3, "disagree": 0}, "on_each_pair's_order": {"agree": 3, "disagree": 0}, "mean_difference": 0.383, "mean_absolute_difference_as_percent_of_the_mean_size": 4.1, "mean_absolute_difference_in_changes_between_members_as_percent_of_their_mean_size": 5.7}}}, {"quantity": "the wurtzite phase's e33, in C/m²", "methods_and_checks": ["DFT, for one domain at 0 K, from structures that the learned potential PET-MAD proposed. Each functional has its own relaxations. Against measurements, the constants e of stress-free cells in r²SCAN+rVV10 had errors of −13 to +24% (14 values) in AlN and its alloys."], "members": [{"member": "n = 0 (Al48N48)", "r²SCAN+rVV10": 1.51, "r²SCAN": 1.47, "PBEsol": 1.59, "LDA": 1.65}, {"member": "n = 4 (Al40Zn4Si4N48)", "r²SCAN+rVV10": 1.4, "r²SCAN": 1.34, "PBEsol": 1.48, "LDA": 1.54}, {"member": "n = 8 (Al32Zn8Si8N48)", "r²SCAN+rVV10": 1.19, "r²SCAN": 1.14, "PBEsol": 1.26, "LDA": 1.33}], "agreement": {"margin": 0.015, "all methods": {"on_each_member's_sign": {"agree": 3, "disagree": 0}, "on_each_pair's_order": {"agree": 3, "disagree": 0}}, "r²SCAN against r²SCAN+rVV10": {"on_each_member's_sign": {"agree": 3, "disagree": 0}, "on_each_pair's_order": {"agree": 3, "disagree": 0}, "mean_difference": -0.05, "mean_absolute_difference_as_percent_of_the_mean_size": 3.7, "mean_absolute_difference_in_changes_between_members_as_percent_of_their_mean_size": 6.2}, "PBEsol against r²SCAN+rVV10": {"on_each_member's_sign": {"agree": 3, "disagree": 0}, "on_each_pair's_order": {"agree": 3, "disagree": 0}, "mean_difference": 0.0767, "mean_absolute_difference_as_percent_of_the_mean_size": 5.6, "mean_absolute_difference_in_changes_between_members_as_percent_of_their_mean_size": 3.1}, "LDA against r²SCAN+rVV10": {"on_each_member's_sign": {"agree": 3, "disagree": 0}, "on_each_pair's_order": {"agree": 3, "disagree": 0}, "mean_difference": 0.14, "mean_absolute_difference_as_percent_of_the_mean_size": 10.2, "mean_absolute_difference_in_changes_between_members_as_percent_of_their_mean_size": 0.0}}}, {"quantity": "the wurtzite phase's d33 with its plane clamped, in pm/V", "methods_and_checks": ["DFT, for one domain at 0 K, from structures that the learned potential PET-MAD proposed. Each functional has its own relaxations. Against measurements, the constants d of stress-free cells in r²SCAN+rVV10 had errors of −22 to +28% (9 values) in AlN and its alloys."], "members": [{"member": "n = 0 (Al48N48)", "r²SCAN+rVV10": 3.93, "r²SCAN": 3.82, "PBEsol": 4.48, "LDA": 4.44}, {"member": "n = 4 (Al40Zn4Si4N48)", "r²SCAN+rVV10": 3.67, "r²SCAN": 3.54, "PBEsol": 4.2, "LDA": 4.18}, {"member": "n = 8 (Al32Zn8Si8N48)", "r²SCAN+rVV10": 3.07, "r²SCAN": 2.95, "PBEsol": 3.49, "LDA": 3.47}], "agreement": {"margin": 0.05, "all methods": {"on_each_member's_sign": {"agree": 3, "disagree": 0}, "on_each_pair's_order": {"agree": 3, "disagree": 0}}, "r²SCAN against r²SCAN+rVV10": {"on_each_member's_sign": {"agree": 3, "disagree": 0}, "on_each_pair's_order": {"agree": 3, "disagree": 0}, "mean_difference": -0.12, "mean_absolute_difference_as_percent_of_the_mean_size": 3.4, "mean_absolute_difference_in_changes_between_members_as_percent_of_their_mean_size": 2.3}, "PBEsol against r²SCAN+rVV10": {"on_each_member's_sign": {"agree": 3, "disagree": 0}, "on_each_pair's_order": {"agree": 3, "disagree": 0}, "mean_difference": 0.5, "mean_absolute_difference_as_percent_of_the_mean_size": 14.1, "mean_absolute_difference_in_changes_between_members_as_percent_of_their_mean_size": 15.1}, "LDA against r²SCAN+rVV10": {"on_each_member's_sign": {"agree": 3, "disagree": 0}, "on_each_pair's_order": {"agree": 3, "disagree": 0}, "mean_difference": 0.473, "mean_absolute_difference_as_percent_of_the_mean_size": 13.3, "mean_absolute_difference_in_changes_between_members_as_percent_of_their_mean_size": 12.8}}}, {"quantity": "the wurtzite phase's thickness coupling kt², in %", "methods_and_checks": ["DFT, for one domain at 0 K, from structures that the learned potential PET-MAD proposed. Each functional has its own relaxations. Against measurements, the coupling of stress-free cells in r²SCAN+rVV10 had errors of −4 to +94% (7 values) in AlN and its alloys."], "members": [{"member": "n = 0 (Al48N48)", "r²SCAN+rVV10": 6.8, "r²SCAN": 6.5, "PBEsol": 7.6, "LDA": 8.0}, {"member": "n = 4 (Al40Zn4Si4N48)", "r²SCAN+rVV10": 5.7, "r²SCAN": 5.3, "PBEsol": 6.4, "LDA": 6.8}, {"member": "n = 8 (Al32Zn8Si8N48)", "r²SCAN+rVV10": 4.1, "r²SCAN": 3.8, "PBEsol": 4.6, "LDA": 4.9}], "agreement": {"margin": 0.15, "all methods": {"on_each_member's_sign": {"agree": 3, "disagree": 0}, "on_each_pair's_order": {"agree": 3, "disagree": 0}}, "r²SCAN against r²SCAN+rVV10": {"on_each_member's_sign": {"agree": 3, "disagree": 0}, "on_each_pair's_order": {"agree": 3, "disagree": 0}, "mean_difference": -0.333, "mean_absolute_difference_as_percent_of_the_mean_size": 6.0, "mean_absolute_difference_in_changes_between_members_as_percent_of_their_mean_size": 3.7}, "PBEsol against r²SCAN+rVV10": {"on_each_member's_sign": {"agree": 3, "disagree": 0}, "on_each_pair's_order": {"agree": 3, "disagree": 0}, "mean_difference": 0.667, "mean_absolute_difference_as_percent_of_the_mean_size": 12.0, "mean_absolute_difference_in_changes_between_members_as_percent_of_their_mean_size": 11.1}, "LDA against r²SCAN+rVV10": {"on_each_member's_sign": {"agree": 3, "disagree": 0}, "on_each_pair's_order": {"agree": 3, "disagree": 0}, "mean_difference": 1.03, "mean_absolute_difference_as_percent_of_the_mean_size": 18.7, "mean_absolute_difference_in_changes_between_members_as_percent_of_their_mean_size": 14.8}}}, {"quantity": "the wurtzite phase's C33, in GPa", "methods_and_checks": ["DFT, for one domain at 0 K, from structures that the learned potential PET-MAD proposed. Each functional has its own relaxations. Against measurements, the stiffness of stress-free cells in r²SCAN+rVV10 had errors of −16 to +14% (19 values) in AlN and its alloys."], "members": [{"member": "n = 0 (Al48N48)", "r²SCAN+rVV10": 384.0, "r²SCAN": 384.0, "PBEsol": 354.0, "LDA": 371.0}, {"member": "n = 4 (Al40Zn4Si4N48)", "r²SCAN+rVV10": 381.0, "r²SCAN": 379.0, "PBEsol": 352.0, "LDA": 369.0}, {"member": "n = 8 (Al32Zn8Si8N48)", "r²SCAN+rVV10": 389.0, "r²SCAN": 387.0, "PBEsol": 362.0, "LDA": 383.0}], "agreement": {"margin": 1.5, "all methods": {"on_each_member's_sign": {"agree": 3, "disagree": 0}, "on_each_pair's_order": {"agree": 3, "disagree": 0}}, "r²SCAN against r²SCAN+rVV10": {"on_each_member's_sign": {"agree": 3, "disagree": 0}, "on_each_pair's_order": {"agree": 3, "disagree": 0}, "mean_difference": -1.33, "mean_absolute_difference_as_percent_of_the_mean_size": 0.3, "mean_absolute_difference_in_changes_between_members_as_percent_of_their_mean_size": 25.0}, "PBEsol against r²SCAN+rVV10": {"on_each_member's_sign": {"agree": 3, "disagree": 0}, "on_each_pair's_order": {"agree": 3, "disagree": 0}, "mean_difference": -28.7, "mean_absolute_difference_as_percent_of_the_mean_size": 7.5, "mean_absolute_difference_in_changes_between_members_as_percent_of_their_mean_size": 37.5}, "LDA against r²SCAN+rVV10": {"on_each_member's_sign": {"agree": 3, "disagree": 0}, "on_each_pair's_order": {"agree": 3, "disagree": 0}, "mean_difference": -10.3, "mean_absolute_difference_as_percent_of_the_mean_size": 2.7, "mean_absolute_difference_in_changes_between_members_as_percent_of_their_mean_size": 87.5}}}]}